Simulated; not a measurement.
{"film": "Ru", "face": "Ru(10-11)", "precursor": "Ru(PhEt)(chd)", "co_reactants": ["O2"], "abbreviations": {"PhEt": "ethylbenzene, C8H10", "chd": "1,3-cyclohexadiene, C6H8", "C6H6": "benzene, C6H6"}, "about": "A calculated cycle of thermal atomic layer deposition (ALD), in growth on one face of the film itself, so it says nothing of nucleation on another material. Its values are calculated, and use a measurement only where they say so. The precursor and the process may never have been tried, and volatility wasn't calculated. * marks an adsorbed species, (g) a gas and (s) a solid. Formulas show which atoms are joined, and no multiple bonds.", "caveat": "In rev-vdW-DF2's tests of this slab with Cl, CO and an adatom, a finer k-mesh than the energies' moved an energy of adsorption by up to 0.02 eV (1.0%), a wider cell (where the site was the same) by 0.008 eV (0.4%), and more held layers by 0.09 eV (4.8%), where the percentages are of those energies' mean size.", "series": ["Thermal ALD on Ru(10-11) with O2, in which the metal's precursor changes", "Thermal ALD on Ru(10-11) from Ru(PhEt)(chd), in which the co-reactant changes", "Thermal ALD from Ru(PhEt)(chd) and O2, in which the film or its face changes"], "conditions": "Ru(PhEt)(chd) at 10 Pa for 2 s, then O2 at 100 Pa for 10 s, each followed by 5 s in vacuum.", "method": {"slab": "The slab was cut from the crystal at rev-vdW-DF2's lattice (a = 2.711, c = 4.276 Å), and is 6.5 Å thick, with its lowest 50% of atoms held. In rev-vdW-DF2 its surface energy is 10% above that of the lowest face that was tried, (0001).", "dft": "Plane-wave PAW DFT in our DFT code. Each adsorbed fragment and each step was calculated alone on a slab about 11 to 14 Å wide. Learned potentials proposed poses and paths, and rev-vdW-DF2 gave the structures and the adsorbates' harmonic vibrations. r²SCAN+rVV10, optB88-vdW and RPBE are single points on those. optB88-vdW is close kin to rev-vdW-DF2, so their agreement shows little. RPBE has no dispersion, and can leave a molecule unbound on those structures, which acts as a false barrier to its landing, so its kinetics means little for bulky precursors.", "network": "The steps were listed by rule: the loss of each ligand, the scissions of small fragments, chosen transfers of H and of ligands, and the ways to volatile products. A step outside that list may be faster. A metal complex or silane that any of our cycles doses is taken only in the pose in which it lands, even where a step makes it on the face. Some have a form that is lower by 0.2 to about 2 eV, so such a step can be far too slow. A larger ligand breaks down only by the one or two routes that a rough search with the learned potential PET-MAD found easiest, and takes H in one order. That choice matters: for one Ru precursor, adding other cycles' carbon fragments cut the growth 7 to 600 times, and the precursor's own deposition thousands of times.", "rates": "Harmonic transition-state theory, on the adsorbates' own modes less a saddle's lowest, with those under 50 cm⁻¹ raised to that, and ideal gases with their full entropy. There's no tunnelling, and equivalent paths count once. Diffusion and a molecule's landing in its adsorbed state are assumed to have no barrier. An atom joins or leaves a solid, with no barrier, as a bare adatom. On a flat face a lone one usually lies well above the solid, so the last ligand may leave more easily at a real step or island. A metal atom can also do so with one of the face's O, as at a kink, and in a further run with one halogen. Either can give etching, which may or may not be real. Where DFT's layers of a compound film's own elements, or of Al or Zn, gather into islands, atoms also pass straight between those and the solids, which can speed etching as well as growth, though a step's values are a lone adatom's. Other atoms first have to leave theirs.", "simulation": "Our own mean-field rate equations, with 15 sites a nm² and nothing fitted to measurements, ran from the clean face for up to 100 cycles. Residues can go on building up for thousands, so even a growth that isn't marked as still changing may later fall, or stop. By-products never return, one with a metal, Si or B but no C or H leaves no faster than its vapour pressure in that functional allows (where it isn't also a reactant, and the calculated solids and 100 Pa of O2 can make it up; RPBE's is often many powers of ten above the others', and can give false etching), and the face keeps its structure. In a cycle, residues stay on top and block the face, and a solid that their chemical potentials favour is only noted. The precursor was also run by itself, on the steps that all its cycles on this face share, and once more with its metal's carbides, nitrides, oxides and phosphides free to grow and one atomic layer of the film within reach. Any carbon of its own can also become graphite, with no barrier, in a third such run, and in no other. In those three its own O, and its N except on a nitride, are crowded as its other fragments are. No other solid has a surface of its own, so the model can miss the growth of an oxide that ends a real window. The cycles ended sooner only where they repeated exactly, or were very slow to integrate. Any others are marked as still changing if their deposit varied by over 5% plus 0.005 atoms a nm² in the last 30, unless they swing. A swing's mean can depend on the time steps. Bare foreign adatoms that are under 1e-20 a site name no solid, unless the face also holds islands of them, or bare carbon chains.", "crowding": "A fragment's binding weakens as in DFT's layers of it, or of one with the same two or more atoms other than H, and steeply beyond the densest, which a small cell can make too sharp for a large ligand. Any other, and NH3, is raised by the layer's spreading pressure times its van der Waals footprint, and if it's volatile by at most its binding. Any attraction in DFT's layers is left out, unless single atoms gather into islands. A gas with a calculated vapour pressure counts as volatile above 1e-4 Pa, a sharp switch that can itself start or stop the growth. Only this cycle's own layers lend their curves, so another cycle on this face may crowd the same fragment differently. A molecule that may lie on top of the layer takes almost no room, so one that evaporates slowly can pile up past a layer. A metal complex's saddle is raised as its reactants are, and any other by the mean of its two sides. There are no hydrogen bonds between unlike species, so NH3 and H2O are hindered too much. In 5678 of our rev-vdW-DF2 calculations of a fragment or a saddle in a layer of another, made after this rule was chosen, the mean rise was 0.52 eV, and 0.80 eV by this rule, whose mean error was 0.50 eV (77% of the rises' mean size). 40% of those layers were of O, CO, Cl or F, and 75% on pure metals. A full layer can jam, since a step's products need their whole size in it, which can give a false lack of growth. Growth can be very sensitive to those sizes: making one residue 7% smaller cut one cycle's a hundredfold, and giving fragments that differ only in H their own sizes, in place of one, moved some onsets by over 200 K, in several functionals alike. The model also assumes that H crowds only H, that bare metal atoms crowd only each other, that a co-reactant's own O, N, halogen, Si, B, Al or Zn species crowd only each other (but for O beside a halide or oxide precursor), and that all the rest crowd each other. In DFT's layers those groups do crowd each other. The assumption stands in for a real layer's defects and for reactions on top of it, so the groups' amounts can add up to more than a real face holds. One further run has a single group. Where a layer was calculated in two cells, and its lone fragment binds more strongly in the wider one than in the narrower, that gain is left out, as is any smaller repulsion. Here an adsorbed metal atom with two or more O and nothing else is crowded as those O are, since by its footprint it would take the place of a layer of O. DFT's few cells of such oxides among O crowd them less than that, so their escape may be underestimated."}, "checks_against_measurements": ["This model missed our pass mark against published processes (70% of each outcome right, and temperatures within 50 K, better than guessing their median and 75% in order). So did an earlier version, whose cases guided its changes. It ran at its own doses, on flat faces, and is fitted to no case, but wasn't built blind to any. Growth counted, self-limited or not, at any temperature that the paper tried, unless one foreign solid stayed favoured. The figures are rev-vdW-DF2's. Its new cases are too few for a pass. Of 6 processes that grew the metal, it grew it in 3, but all of those are just old cases with one more dose. In 6 that grew an oxide or a nitride, it grew no metal, but nothing else either. For 7 precursors, its temperatures of decomposition were a mean 219 K from the published ones (42% of the absolute temperature; +162 K with its sign), or 120 K (23%; +40 K) if their carbon can become graphite, against 85 K for guessing their median. Many of the published ones are only upper bounds, and one is disputed. On the old cases, which are no test of the changes, it grew the metal in 19 of the 24 that did (RPBE in 4, and rev-vdW-DF2 in 2 if every adsorbate crowds every other), and wrongly in 3 of the 11 that didn't. It was off by 78 K (16%; +58 K) in 18 lowest reported temperatures of growth, against 47 K for guessing, and by 267 K (50%; +255 K) in 8 of decomposition, or 126 K (24%; +37 K) with graphite, against 86 K. Temperatures outside 50 to 650 °C count as those ends, and without graphite 9 of the 15 precursors didn't decompose below 650 °C. Most of the processes that grew the metal burn the ligands of Ru, Rh or Ir, and none confirms the model's growth from a chloride, or of a silicide or an aluminide.", "The model also missed our pass mark on published processes for Co, Cu, Ni, Pt, W and four nitrides, with no silicide or aluminide among them. They were listed beforehand, but the model was then changed after runs on closely related cycles, and a few weren't calculated. In rev-vdW-DF2 it grew the metal in 13 of 15 that did (7 if every adsorbate crowds every other, and 4 in RPBE), though two of those were only a Cu precursor's own decomposition. The count stayed at 13 until more of nitrogen's steps were added, which made it 14, but that came after these results had been seen, so the gain is no test. It grew the metal in just 2 of 12 more that had been set aside as poorer tests. It grew a conducting nitride in 2 of 10 that did, and only from 450 °C. Of 28 that gave an oxide, another nitride or nothing, it wrongly grew the conductor in 11 (4 with that crowding), and nothing in 14. With O₂ or O₃ as the only co-reactant, all 12 processes of Co, Cu, Ni and W really gave oxides, but it gave the metal in 7. It was off by a mean 122 K (23% of the absolute temperature; +89 K with its sign) in 11 lowest reported temperatures of growth, most of all on the nitrides, against 79 K for guessing their median. In 11 temperatures of decomposition, many only bounds and none on Cu or Ni, it was off by 264 K (51%; +264 K), or 135 K (26%; +84 K) with graphite, against 66 K. Those figures count as 650 °C the 2 that didn't grow below that, and the 7 that didn't decompose (1 with graphite).", "Against the tabulated enthalpies of 26 whole reactions of 12 precursors (halides, carbonyls and RuO₄), for each molecule of precursor, the mean absolute error was 1.57 eV (47% of the mean size) in rev-vdW-DF2, 1.59 (47%) in r²SCAN+rVV10, 1.94 (57%) in optB88-vdW and 1.76 (52%) in RPBE. Every one was too far uphill in every method, so the methods' spread doesn't show this error. VASP repeated three of them in all but RPBE, and was a further 0.05 to 0.36 eV uphill (2% to 13% of the error). In rev-vdW-DF2, 93 differences between them of over 0.3 eV (5.1 on average) were 15% off, and 95% had the right sign. So rev-vdW-DF2 missed our pass mark (0.5 eV and 15%). For 3 that burn two precursors' ligands, the mean absolute error was 5.53 eV (8.9% of the mean size) in rev-vdW-DF2, 4.46 (7.1%) in r²SCAN+rVV10, 5.67 (9.1%) in optB88-vdW and 4.88 (7.8%) in RPBE. So rev-vdW-DF2 missed our pass mark (the same).", "Against 15 barriers of small molecules on Ru, Rh, Ir and NiAl, derived from measurements (three are those of functionals that match molecular beams, one of them RPBE), the mean absolute error was 0.41 eV (46% of the mean size) in rev-vdW-DF2, 0.50 (55%) in r²SCAN+rVV10, 0.35 (39%) in optB88-vdW and 0.16 (18%) in RPBE. On average rev-vdW-DF2 put the 7 from the gas 0.56 eV (77%) too low, the 5 splittings on the surface 0.29 eV (31%) too low and the 3 recombinations 0.28 eV (22%) too high. In rev-vdW-DF2, 29 differences between them of over 0.2 eV (0.87 on average) were 58% off, and 86% had the right sign. So rev-vdW-DF2 missed our pass mark (0.2 eV and 25%, with differences under 50% off and 85% right in sign). RPBE met it. Trends between faces are barely tested. No measured case had a halogen, a precursor or a large ligand, or was on Mo or a silicide.", "Against 9 binding energies of H, O and small molecules on Ru, Rh and Ir, derived from measurements, the mean absolute error was 0.33 eV (29% of the mean size) in rev-vdW-DF2, 0.49 (43%) in r²SCAN+rVV10, 0.33 (29%) in optB88-vdW and 0.29 (25%) in RPBE. In rev-vdW-DF2, all of them were too strong. RPBE's error is mostly that of NH₃ and two alkanes, which it binds too weakly or not at all. In rev-vdW-DF2, 7 differences between them of over 0.2 eV (0.61 on average) were 25% off, and 100% had the right sign. So rev-vdW-DF2 missed our pass mark (0.2 eV and 25%, with differences under 50% off and 85% right in sign). Trends between faces are barely tested. No measured case had a halogen, a precursor or a large ligand, or was on Mo or a compound."], "this_network": {"fragments": 132, "steps": {"with a saddle": 215, "with no saddle on their lowest proposed path": 3, "with an estimated top": 6}, "layers": 12}, "how_steps_are_given": "All are for the bare face, and count from reactants that lie apart, so crowding changes them. A rate is the constant times each reactant's coverage, and a landing's is for one site at its dose's pressure. The lists of fastest steps rank only scissions, chosen transfers and desorption, and not additions or most other reverse steps, which may be faster.", "cycle": {"simulation": "rev-vdW-DF2's at 300 °C", "outcome": "self-limited growth", "its last cycle's balance for each Ru atom, to two figures, without traces but with side reactions, which an endless supply of gas can make huge": "Ru(PhEt)(chd)(g) + 8.4 O2(g) → Ru(s) + 0.33 PhEt(g) + 0.61 C6H6(g) + 7.3 CO2(g) + 0.1 CO(g) + 3.2 H2(g) + 2.2 H2O(g)", "route": "One closed route along that cycle's net flows, for one unit of Ru. Others run beside it, so its net reaction needn't be the balance.", "net": {"reaction": "Ru(PhEt)(chd)(g) + 35/4 O2(g) → Ru(s) + C6H6(g) + 8 CO2(g) + 9/2 H2(g) + 3/2 H2O(g)", "electronic energy, and free energy at 200, 300 and 400 °C with each gas at 1 bar, in eV": {"rev-vdW-DF2": [-35.06, -38.75, -39.38, -40.03], "r²SCAN+rVV10": [-34.27, -37.96, -38.59, -39.24], "optB88-vdW": [-35.29, -38.97, -39.61, -40.26], "RPBE": [-35.03, -38.72, -39.35, -40.0]}, "by_other_methods": {"about": "Enthalpy at 298 K, partly from measurement. The gases and the solid's free atoms are in each method, in Gaussians, with rev-vdW-DF2's vibrations. The atoms condense by their elements' measured enthalpies of sublimation (CRC Handbook, 2000), and a compound forms from its elements in rev-vdW-DF2. It has no spin–orbit coupling, whose lowering of a heavy atom would put deposition further downhill. No rate or simulation uses it. Against the tabulated enthalpies of 12 reductions of gaseous halides and oxides by H₂, the mean absolute error was 0.46 eV (20% of the mean size) in ωB97M-V, 0.55 (23%) in ωB97M(2) and 0.35 (15%) in CCSD(T). So ωB97M-V missed our pass mark (0.5 eV and 15%). On the 26 reactions by which the slabs' methods were checked, the mean absolute error was 0.72 eV (21% of the mean size) in ωB97M-V, 0.85 (25%) in ωB97M(2) and 0.32 (9.4%) in CCSD(T). On the 3 that burn ligands, the mean absolute error was 1.68 eV (2.7% of the mean size) in ωB97M-V, 1.68 (2.7%) in ωB97M(2) and 0.32 (2.1%) in CCSD(T) (on the 1 that gave a value). No scored case had Rh or Ir.", "enthalpy_at_25_°C_eV": {"CCSD(T)": -37.19, "ωB97M-V": -37.04, "ωB97M(2)": -36.4}}}, "doses": [{"dose": "Ru(PhEt)(chd)", "sum": "Ru(PhEt)(chd)(g) → Ru(s) + C6H6(g) + CCHC(C)CHCCHC* + 9/2 H2(g)", "steps": [{"step": "Ru(PhEt)(chd)(g) → Ru(PhEt)(chd)*", "rev-vdW-DF2": [-2.16, 0.0, 3.7, 3.6, 3.6], "r²SCAN+rVV10": [-2.58, 0.0, 3.7, 3.6, 3.6], "optB88-vdW": [-2.11, 0.0, 3.7, 3.6, 3.6], "RPBE": [-0.05, 0.0, -1.2, -1.2, -1.2]}, {"step": "Ru(PhEt)(chd)* → Ru(cyclo[CH2CHCHCHCHCH])(PhEt)* + H*", "note": "Its top is the highest of several saddles.", "rev-vdW-DF2": [-3.46, 0.0, 13.0, 13.1, 13.1], "r²SCAN+rVV10": [-3.8, 0.0, 13.0, 13.1, 13.1], "optB88-vdW": [-3.26, 0.0, 13.0, 13.1, 13.1], "RPBE": [-2.16, 0.42, 10.9, 11.3, 11.5], "bonds_at_the_saddle": "C–H 1.53 Å", "log10_prefactor": 13.1}, {"step": "Ru(cyclo[CH2CHCHCHCHCH])(PhEt)* → Ru(PhEt)* + cyclo[CH2CHCHCHCHCH]*", "rev-vdW-DF2": [-0.15, 0.26, 10.6, 11.0, 11.3], "r²SCAN+rVV10": [-0.13, 0.25, 10.6, 11.0, 11.3], "optB88-vdW": [-0.28, 0.29, 10.2, 10.7, 11.1], "RPBE": [-0.69, 0.37, 9.4, 10.0, 10.5], "bonds_at_the_saddle": "Ru–C 2.39 Å", "log10_prefactor": 13.3}, {"step": "cyclo[CH2CHCHCHCHCH]* → C6H6* + H*", "rev-vdW-DF2": [-0.8, 0.26, 10.2, 10.6, 10.9], "r²SCAN+rVV10": [-0.92, 0.22, 10.6, 10.9, 11.1], "optB88-vdW": [-0.66, 0.37, 9.1, 9.7, 10.1], "RPBE": [-0.6, 0.42, 8.5, 9.2, 9.6], "bonds_at_the_saddle": "C–H 1.16 Å", "log10_prefactor": 12.9}, {"step": "C6H6* → C6H6(g)", "rev-vdW-DF2": [2.67, 2.67, -11.5, -6.5, -3.0], "r²SCAN+rVV10": [3.08, 3.08, -15.8, -10.0, -6.0], "optB88-vdW": [2.39, 2.39, -8.5, -4.0, -0.9], "RPBE": [0.83, 0.83, 8.2, 9.7, 10.8], "log10_prefactor": 17.0}, {"step": "2 H* → H2*, with no saddle by assumption", "times": "9/2", "note": "Many starts of H2* fell apart as they relaxed on the learned potential PET-MAD, so the simulation lets it split and rejoin with no saddle, beside any path that has one. DFT didn't test that.", "reaction_energy_eV": {"rev-vdW-DF2": 0.81, "r²SCAN+rVV10": 0.92, "optB88-vdW": 0.74, "RPBE": 0.74}}, {"step": "H2* → H2(g)", "times": "9/2", "rev-vdW-DF2": [0.53, 0.53, 9.0, 9.9, 10.5], "r²SCAN+rVV10": [0.68, 0.68, 7.4, 8.6, 9.4], "optB88-vdW": [0.47, 0.47, 9.6, 10.4, 10.9], "RPBE": [0.32, 0.32, 11.3, 11.8, 12.1], "log10_prefactor": 14.6}, {"step": "RuO(PhEt)* → RuO* + PhEt*", "rev-vdW-DF2": [-0.31, 0.26, 9.8, 10.3, 10.7], "r²SCAN+rVV10": [-0.33, 0.31, 9.2, 9.9, 10.3], "optB88-vdW": [-0.34, 0.14, 11.1, 11.4, 11.6], "RPBE": [-0.37, 0.1, 11.5, 11.7, 11.9], "bonds_at_the_saddle": "Ru–C 2.70 Å", "log10_prefactor": 12.6}, {"step": "PhEt* → cyclo[C(CHCH3)CHCHCHCHCH]* + H*", "rev-vdW-DF2": [-0.63, 0.11, 12.7, 12.8, 12.8], "r²SCAN+rVV10": [-0.69, 0.09, 12.9, 13.0, 13.0], "optB88-vdW": [-0.63, 0.17, 12.0, 12.2, 12.4], "RPBE": [-0.51, 0.22, 11.6, 11.8, 12.0], "bonds_at_the_saddle": "C–H 1.44 Å", "log10_prefactor": 13.7}, {"step": "cyclo[C(CHCH3)CHCHCHCHCH]* → cyclo[C(CHCH2)CHCHCHCHCH]* + H*", "rev-vdW-DF2": [-0.55, 0.36, 10.5, 10.9, 11.2], "r²SCAN+rVV10": [-0.67, 0.34, 10.7, 11.0, 11.3], "optB88-vdW": [-0.42, 0.51, 8.9, 9.6, 10.1], "RPBE": [-0.34, 0.54, 8.6, 9.4, 9.9], "bonds_at_the_saddle": "C–H 1.44 Å", "log10_prefactor": 14.1}, {"step": "cyclo[C(CHCH2)CHCHCHCHCH]* → cyclo[C(CHCH)CHCHCHCHCH]* + H*", "rev-vdW-DF2": [-0.22, 0.42, 9.8, 10.4, 10.8], "r²SCAN+rVV10": [-0.27, 0.43, 9.7, 10.3, 10.7], "optB88-vdW": [-0.16, 0.46, 9.3, 10.0, 10.5], "RPBE": [-0.16, 0.47, 9.3, 10.0, 10.4], "bonds_at_the_saddle": "C–H 1.63 Å", "log10_prefactor": 14.1}, {"step": "cyclo[C(CHCH)CHCHCHCHCH]* → cyclo[C(CHC)CHCHCHCHCH]* + H*", "rev-vdW-DF2": [-0.43, 0.38, 10.2, 10.7, 11.1], "r²SCAN+rVV10": [-0.52, 0.37, 10.3, 10.8, 11.2], "optB88-vdW": [-0.27, 0.48, 9.1, 9.8, 10.3], "RPBE": [-0.34, 0.47, 9.2, 9.9, 10.4], "bonds_at_the_saddle": "C–H 1.57 Å", "log10_prefactor": 14.0}, {"step": "cyclo[C(CHC)CHCHCHCHCH]* → cyclo[C(CHC)CHCCHCHCH]* + H*", "rev-vdW-DF2": [0.23, 0.83, 6.1, 7.4, 8.2], "r²SCAN+rVV10": [0.18, 0.85, 5.9, 7.2, 8.1], "optB88-vdW": [0.36, 0.96, 4.8, 6.3, 7.3], "RPBE": [0.39, 1.01, 4.3, 5.8, 6.9], "bonds_at_the_saddle": "C–H 1.64 Å", "log10_prefactor": 14.7}, {"step": "cyclo[C(CHC)CHCCHCHCH]* → cyclo[C(CHC)CCCHCHCH]* + H*", "rev-vdW-DF2": [-0.19, 0.62, 7.6, 8.6, 9.3], "r²SCAN+rVV10": [-0.26, 0.63, 7.5, 8.5, 9.3], "optB88-vdW": [-0.15, 0.65, 7.3, 8.4, 9.1], "RPBE": [-0.17, 0.65, 7.3, 8.4, 9.1], "bonds_at_the_saddle": "C–H 1.53 Å", "log10_prefactor": 14.1}, {"step": "cyclo[C(CHC)CCCHCHCH]* → CCHCHCHC(C)CHC*", "rev-vdW-DF2": [-0.38, 1.23, 0.9, 3.1, 4.7], "r²SCAN+rVV10": [-0.47, 1.34, -0.3, 2.2, 3.9], "optB88-vdW": [-0.25, 1.09, 2.3, 4.3, 5.7], "RPBE": [-0.36, 0.73, 6.2, 7.5, 8.5], "bonds_at_the_saddle": "C–C 2.37 Å", "log10_prefactor": 13.9}, {"step": "CCHCHCHC(C)CHC* → CCHC(C)CHCCHC* + H*", "rev-vdW-DF2": [-0.43, 0.83, 5.9, 7.2, 8.1], "r²SCAN+rVV10": [-0.49, 0.88, 5.4, 6.8, 7.8], "optB88-vdW": [-0.35, 0.95, 4.6, 6.1, 7.2], "RPBE": [-0.38, 0.92, 4.9, 6.4, 7.5], "bonds_at_the_saddle": "C–H 1.53 Å", "log10_prefactor": 14.5}, {"step": "RuO* → Ru(s) + O*, as at a kink, with no saddle by assumption", "reaction_energy_eV": {"rev-vdW-DF2": -1.1, "r²SCAN+rVV10": -1.09, "optB88-vdW": -1.05, "RPBE": -0.99}}, {"step": "Ru(PhEt)* + O* → RuO(PhEt)*", "rev-vdW-DF2": [0.18, 0.56, 7.6, 8.5, 9.1], "r²SCAN+rVV10": [0.09, 0.56, 7.6, 8.5, 9.1], "optB88-vdW": [0.42, 0.63, 6.8, 7.9, 8.6], "RPBE": [1.0, 1.0, 3.0, 4.7, 5.9], "bonds_at_the_saddle": "Ru–O 2.40 Å", "log10_prefactor": 13.4}]}, {"dose": "O2", "sum": "CCHC(C)CHCCHC* + 35/4 O2(g) → 8 CO2(g) + 3/2 H2O(g)", "steps": [{"step": "CCHC(C)CHCCHC* → CCHC(C)CHC* + CHC*", "rev-vdW-DF2": [-0.15, 0.94, 4.0, 5.7, 6.9], "r²SCAN+rVV10": [-0.25, 0.93, 4.1, 5.7, 6.9], "optB88-vdW": [-0.07, 1.0, 3.3, 5.1, 6.4], "RPBE": [-0.14, 1.03, 3.0, 4.9, 6.2], "bonds_at_the_saddle": "C–C 1.93 Å", "log10_prefactor": 13.9}, {"step": "O2(g) → O2*", "times": "35/4", "rev-vdW-DF2": [-2.42, 0.0, 5.2, 5.1, 5.1], "r²SCAN+rVV10": [-2.37, 0.0, 5.2, 5.1, 5.1], "optB88-vdW": [-2.47, 0.0, 5.2, 5.1, 5.1], "RPBE": [-1.76, 0.0, 5.2, 5.1, 5.1]}, {"step": "O2* → 2 O*, with no saddle by assumption", "times": "35/4", "note": "Many starts of O2* fell apart as they relaxed on the learned potential PET-MAD, so the simulation lets it split and rejoin with no saddle, beside any path that has one. DFT didn't test that.", "reaction_energy_eV": {"rev-vdW-DF2": -3.86, "r²SCAN+rVV10": -4.11, "optB88-vdW": -3.81, "RPBE": -3.61}}, {"step": "CCHC(C)CHC* + O* → CCHC(C)CH(C)O*", "rev-vdW-DF2": [1.68, 1.92, -7.4, -3.8, -1.3], "r²SCAN+rVV10": [1.8, 2.1, -9.3, -5.4, -2.7], "optB88-vdW": [1.68, 1.91, -7.2, -3.7, -1.2], "RPBE": [1.71, 1.96, -7.8, -4.2, -1.6], "bonds_at_the_saddle": "C–O 1.86 Å", "log10_prefactor": 13.1}, {"step": "CCHC(C)CH(C)O* → CCHC(C)CHO* + C*", "rev-vdW-DF2": [-1.04, 0.5, 8.4, 9.3, 9.9], "r²SCAN+rVV10": [-1.2, 0.5, 8.4, 9.3, 9.9], "optB88-vdW": [-1.08, 0.47, 8.7, 9.5, 10.1], "RPBE": [-1.21, 0.44, 9.0, 9.8, 10.4], "bonds_at_the_saddle": "C–C 2.01 Å", "log10_prefactor": 13.7}, {"step": "CCHC(C)CHO* → CCHC(C)CO* + H*", "rev-vdW-DF2": [0.07, 0.78, 6.7, 7.9, 8.7], "r²SCAN+rVV10": [0.04, 0.79, 6.6, 7.8, 8.6], "optB88-vdW": [0.19, 0.91, 5.3, 6.8, 7.7], "RPBE": [0.06, 0.93, 5.1, 6.5, 7.6], "bonds_at_the_saddle": "C–H 1.60 Å", "log10_prefactor": 14.7}, {"step": "CCHC(C)CO* → CCHCC* + CO*", "rev-vdW-DF2": [-0.64, 0.56, 8.1, 9.1, 9.8], "r²SCAN+rVV10": [-0.75, 0.56, 8.0, 9.0, 9.7], "optB88-vdW": [-0.61, 0.51, 8.6, 9.5, 10.1], "RPBE": [-0.61, 0.52, 8.5, 9.4, 10.1], "bonds_at_the_saddle": "C–C 2.12 Å", "log10_prefactor": 14.0}, {"step": "CCHCC* + O* → CCHC(C)O*", "rev-vdW-DF2": [0.5, 1.64, -4.3, -1.3, 0.9], "r²SCAN+rVV10": [0.61, 1.81, -6.1, -2.7, -0.4], "optB88-vdW": [0.47, 1.64, -4.3, -1.2, 0.9], "RPBE": [0.21, 1.72, -5.1, -1.9, 0.3], "bonds_at_the_saddle": "C–O 2.01 Å", "log10_prefactor": 13.2}, {"step": "CCHC(C)O* → CCO* + CHC*", "rev-vdW-DF2": [-0.35, 0.76, 6.0, 7.4, 8.3], "r²SCAN+rVV10": [-0.42, 0.8, 5.6, 7.0, 8.0], "optB88-vdW": [-0.35, 0.75, 6.0, 7.4, 8.3], "RPBE": [-0.38, 0.81, 5.4, 6.9, 7.9], "bonds_at_the_saddle": "C–C 2.05 Å", "log10_prefactor": 14.0}, {"step": "CCO* → CO* + C*", "rev-vdW-DF2": [-0.98, 0.49, 8.1, 8.9, 9.5], "r²SCAN+rVV10": [-1.14, 0.44, 8.6, 9.3, 9.8], "optB88-vdW": [-0.84, 0.61, 6.8, 7.8, 8.6], "RPBE": [-0.78, 0.59, 7.0, 8.0, 8.7], "bonds_at_the_saddle": "C–C 1.67 Å", "log10_prefactor": 13.2}, {"step": "CHC* + O* → CHCO*", "times": "2", "rev-vdW-DF2": [0.94, 1.72, -5.5, -2.3, -0.1], "r²SCAN+rVV10": [0.98, 1.86, -7.0, -3.6, -1.1], "optB88-vdW": [0.91, 1.64, -4.6, -1.6, 0.6], "RPBE": [0.93, 1.72, -5.6, -2.4, -0.1], "bonds_at_the_saddle": "C–O 1.89 Å", "log10_prefactor": 12.8}, {"step": "CHCO* → CO* + CH*", "times": "2", "rev-vdW-DF2": [-1.21, 0.44, 8.9, 9.8, 10.3], "r²SCAN+rVV10": [-1.23, 0.53, 8.0, 9.0, 9.6], "optB88-vdW": [-1.2, 0.41, 9.2, 10.0, 10.5], "RPBE": [-1.37, 0.18, 11.7, 12.1, 12.3], "bonds_at_the_saddle": "C–C 1.73 Å", "log10_prefactor": 13.6}, {"step": "CH* + O* → HCO*", "times": "2", "rev-vdW-DF2": [1.33, 1.9, -7.3, -3.7, -1.2], "r²SCAN+rVV10": [1.44, 2.04, -8.8, -5.0, -2.3], "optB88-vdW": [1.26, 1.81, -6.4, -3.0, -0.6], "RPBE": [1.3, 1.89, -7.3, -3.7, -1.2], "bonds_at_the_saddle": "C–O 1.90 Å", "log10_prefactor": 12.9}, {"step": "HCO* → CO* + H*", "times": "2", "rev-vdW-DF2": [-0.67, 0.53, 9.0, 9.8, 10.4], "r²SCAN+rVV10": [-0.71, 0.48, 9.5, 10.3, 10.8], "optB88-vdW": [-0.6, 0.59, 8.3, 9.2, 9.9], "RPBE": [-0.81, 0.52, 9.1, 9.9, 10.5], "bonds_at_the_saddle": "C–H 1.49 Å", "log10_prefactor": 14.5}, {"step": "C* + O* → CO*", "times": "2", "rev-vdW-DF2": [0.78, 2.29, -10.9, -6.7, -3.7], "r²SCAN+rVV10": [0.95, 2.45, -12.6, -8.1, -4.9], "optB88-vdW": [0.69, 2.28, -10.8, -6.6, -3.6], "RPBE": [0.52, 2.25, -10.5, -6.4, -3.4], "bonds_at_the_saddle": "C–O 1.76 Å", "log10_prefactor": 13.4}, {"step": "CO* + O* → CO2*", "times": "8", "rev-vdW-DF2": [1.28, 1.52, -3.3, -0.5, 1.5], "r²SCAN+rVV10": [1.24, 1.58, -4.0, -1.0, 1.0], "optB88-vdW": [1.27, 1.46, -2.7, 0.1, 2.0], "RPBE": [1.4, 1.51, -3.2, -0.4, 1.6], "bonds_at_the_saddle": "C–O 1.68 Å", "log10_prefactor": 12.9}, {"step": "CO2* → CO2(g)", "times": "8", "rev-vdW-DF2": [0.86, 0.86, 7.4, 9.0, 10.1], "r²SCAN+rVV10": [1.14, 1.14, 4.4, 6.5, 8.0], "optB88-vdW": [0.79, 0.79, 8.1, 9.6, 10.6], "RPBE": [-0.15, 0.0, 13.0, 13.1, 13.1], "log10_prefactor": 16.5}, {"step": "H* + O* → OH*", "times": "3", "rev-vdW-DF2": [0.59, 1.33, -0.3, 2.1, 3.8], "r²SCAN+rVV10": [0.61, 1.43, -1.4, 1.2, 3.0], "optB88-vdW": [0.55, 1.32, -0.2, 2.1, 3.8], "RPBE": [0.6, 1.34, -0.4, 2.0, 3.7], "bonds_at_the_saddle": "O–H 1.35 Å", "log10_prefactor": 13.8}, {"step": "2 OH* → H2O* + O*", "times": "3/2", "rev-vdW-DF2": [0.23, 0.61, 6.4, 7.5, 8.3], "r²SCAN+rVV10": [0.36, 0.72, 5.2, 6.5, 7.4], "optB88-vdW": [0.21, 0.56, 6.9, 7.9, 8.6], "RPBE": [-0.07, 0.46, 8.0, 8.8, 9.4], "bonds_at_the_saddle": "O–H 1.05 Å, H–O 1.48 Å", "log10_prefactor": 12.8}, {"step": "H2O* → H2O(g)", "times": "3/2", "rev-vdW-DF2": [0.65, 0.65, 8.6, 9.6, 10.3], "r²SCAN+rVV10": [0.78, 0.78, 7.3, 8.5, 9.4], "optB88-vdW": [0.66, 0.66, 8.5, 9.6, 10.2], "RPBE": [0.26, 0.26, 12.8, 13.1, 13.1], "log10_prefactor": 15.4}]}]}, "competing_reactions": {"fastest_steps_of_each_reactant_and_ligand": {"Ru(PhEt)(chd)*": [{"step": "Ru(PhEt)(chd)* → Ru(cyclo[CH2CHCHCHCHCH])(PhEt)* + H*", "values": "as above"}, {"step": "Ru(PhEt)(chd)* → Ru(cyclo[C(CHCH3)CHCHCHCHCH])(chd)* + H*", "rev-vdW-DF2": [-3.48, 0.44, 10.0, 10.6, 11.0], "r²SCAN+rVV10": [-3.83, 0.34, 11.1, 11.5, 11.7], "optB88-vdW": [-3.29, 0.6, 8.4, 9.2, 9.8], "RPBE": [-2.03, 0.86, 5.6, 6.9, 7.9], "bonds_at_the_saddle": "C–H 1.45 Å", "log10_prefactor": 14.5}, {"step": "Ru(PhEt)(chd)* → Ru(chd)* + PhEt*", "note": "Its top isn't a converged saddle, but is held where a learned potential's was.", "rev-vdW-DF2": [-3.18, 0.84, 5.0, 6.4, 7.4], "r²SCAN+rVV10": [-3.48, 0.85, 4.9, 6.3, 7.3], "optB88-vdW": [-3.05, 0.8, 5.4, 6.8, 7.7], "RPBE": [-2.04, 1.13, 1.9, 3.8, 5.2], "log10_prefactor": 13.8}, {"step": "Ru(PhEt)(chd)* → Ru(PhEt)(chd)(g)", "rev-vdW-DF2": [2.16, 2.16, -4.6, -0.6, 2.1], "r²SCAN+rVV10": [2.58, 2.58, -9.0, -4.3, -1.0], "optB88-vdW": [2.11, 2.11, -4.0, -0.2, 2.5], "RPBE": [0.05, 0.05, 13.0, 13.1, 13.1], "log10_prefactor": 18.4}], "O2*": [{"step": "O2* → 2 O*", "note": "Its lowest proposed path had no saddle. Any further barrier is the height of a pose on that path over the lowest one.", "rev-vdW-DF2": [-3.86, 0.0, 13.0, 13.1, 13.1], "r²SCAN+rVV10": [-4.11, 0.0, 13.0, 13.1, 13.1], "optB88-vdW": [-3.81, 0.0, 13.0, 13.1, 13.1], "RPBE": [-3.61, 0.0, 13.0, 13.1, 13.1], "log10_prefactor": 13.1}, {"step": "O2* → O2(g)", "rev-vdW-DF2": [2.42, 2.42, -9.1, -4.7, -1.7], "r²SCAN+rVV10": [2.37, 2.37, -8.6, -4.3, -1.3], "optB88-vdW": [2.47, 2.47, -9.6, -5.1, -2.0], "RPBE": [1.76, 1.76, -2.1, 1.1, 3.3], "log10_prefactor": 16.6}], "PhEt*": [{"step": "PhEt* → cyclo[C(CHCH3)CHCHCHCHCH]* + H*", "values": "as above"}, {"step": "PhEt* + O* → cyclo[C(CHCH3)CHCHCHCHCH]* + OH*", "rev-vdW-DF2": [-0.04, 1.3, 0.7, 2.9, 4.5], "r²SCAN+rVV10": [-0.09, 1.34, 0.2, 2.5, 4.1], "optB88-vdW": [-0.08, 1.32, 0.4, 2.7, 4.3], "RPBE": [0.09, 1.43, -0.7, 1.7, 3.5], "bonds_at_the_saddle": "C–H 1.48 Å, H–O 1.28 Å", "log10_prefactor": 14.3}, {"step": "PhEt* → PhEt(g)", "rev-vdW-DF2": [2.81, 2.81, -11.5, -6.2, -2.5], "r²SCAN+rVV10": [3.26, 3.26, -16.3, -10.2, -5.9], "optB88-vdW": [2.56, 2.56, -8.8, -4.0, -0.6], "RPBE": [0.59, 0.59, 12.1, 13.1, 13.1], "log10_prefactor": 18.5}], "chd*": [{"step": "chd* → cyclo[CH2CHCHCHCHCH]* + H*", "rev-vdW-DF2": [-0.67, 0.0, 13.0, 13.1, 13.1], "r²SCAN+rVV10": [-0.71, 0.03, 13.0, 13.1, 13.1], "optB88-vdW": [-0.68, 0.0, 13.0, 13.1, 13.1], "RPBE": [-0.65, 0.0, 13.0, 13.1, 13.1], "bonds_at_the_saddle": "C–H 1.39 Å", "log10_prefactor": 13.1}, {"step": "chd* → chd(g)", "rev-vdW-DF2": [2.73, 2.73, -10.9, -5.7, -2.2], "r²SCAN+rVV10": [3.18, 3.18, -15.7, -9.7, -5.5], "optB88-vdW": [2.5, 2.5, -8.4, -3.7, -0.4], "RPBE": [0.89, 0.89, 8.7, 10.4, 11.6], "log10_prefactor": 18.3}]}, "the_precursor_alone": {"about": "One dose and purge of the precursor on the clean face at 400 °C, in rev-vdW-DF2's simulation.", "gases_given_off_less_taken_up_per_nm2": {"H2(g)": 9.4, "Ru(PhEt)(chd)(g)": -1.8, "C6H6(g)": 0.75, "cyclo[C(CHCH2)CHCHCHCHCH](g)": 0.19}, "left_on_each_nm2": {"CCHCHC*": 1.4, "CCHC(C)CHCCHC*": 1.2, "CCHC(C)CHC*": 0.6}, "one_of_its_routes": "Ru(PhEt)(chd)(g) → Ru(s) + C6H6(g) + CCHC(C)CHCCHC* + 9/2 H2(g)", "steps": [{"step": "Ru(PhEt)(chd)(g) → Ru(PhEt)(chd)*", "values": "as above"}, {"step": "Ru(PhEt)(chd)* → Ru(cyclo[CH2CHCHCHCHCH])(PhEt)* + H*", "values": "as above"}, {"step": "Ru(cyclo[CH2CHCHCHCHCH])(PhEt)* → Ru(PhEt)* + cyclo[CH2CHCHCHCHCH]*", "values": "as above"}, {"step": "Ru(PhEt)* → Ru(cyclo[C(CHCH3)CHCHCHCHCH])* + H*", "rev-vdW-DF2": [-0.84, 0.55, 8.3, 9.1, 9.7], "r²SCAN+rVV10": [-1.0, 0.56, 8.3, 9.0, 9.6], "optB88-vdW": [-0.62, 0.64, 7.4, 8.3, 9.0], "RPBE": [-0.03, 0.82, 5.5, 6.8, 7.7], "bonds_at_the_saddle": "C–H 1.55 Å", "log10_prefactor": 13.9}, {"step": "Ru(cyclo[C(CHCH3)CHCHCHCHCH])* → Ru* + cyclo[C(CHCH3)CHCHCHCHCH]*", "rev-vdW-DF2": [-0.2, 0.9, 2.9, 4.3], "r²SCAN+rVV10": [-0.17, 1.2, -0.1, 2.1, 3.7], "optB88-vdW": [-0.23, 1.08, 1.1, 3.1, 4.5], "RPBE": [-0.14, 1.24, -0.6, 1.7, 3.3], "bonds_at_the_saddle": "Ru–C 3.32 Å", "log10_prefactor": 12.6}, {"step": "cyclo[C(CHCH3)CHCHCHCHCH]* → cyclo[C(CHCH2)CHCHCHCHCH]* + H*", "values": "as above"}, {"step": "cyclo[C(CHCH2)CHCHCHCHCH]* → cyclo[C(CHCH)CHCHCHCHCH]* + H*", "values": "as above"}, {"step": "cyclo[C(CHCH)CHCHCHCHCH]* → cyclo[C(CHC)CHCHCHCHCH]* + H*", "values": "as above"}, {"step": "cyclo[C(CHC)CHCHCHCHCH]* → cyclo[C(CHC)CHCCHCHCH]* + H*", "values": "as above"}, {"step": "cyclo[C(CHC)CHCCHCHCH]* → cyclo[C(CHC)CCCHCHCH]* + H*", "values": "as above"}, {"step": "cyclo[C(CHC)CCCHCHCH]* → CCHCHCHC(C)CHC*", "values": "as above"}, {"step": "CCHCHCHC(C)CHC* → CCHC(C)CHCCHC* + H*", "values": "as above"}, {"step": "cyclo[CH2CHCHCHCHCH]* → C6H6* + H*", "values": "as above"}, {"step": "C6H6* → C6H6(g)", "values": "as above"}, {"step": "2 H* → H2*, with no saddle by assumption", "times": "9/2", "values": "as above"}, {"step": "H2* → H2(g)", "times": "9/2", "values": "as above"}, {"step": "Ru* → Ru(s)", "reaction_energy_eV": {"rev-vdW-DF2": -0.82, "r²SCAN+rVV10": -0.86, "optB88-vdW": -0.75, "RPBE": -0.7}}]}, "by_thermodynamics": {"Ru(PhEt)(chd)": {"reaction": "Ru(PhEt)(chd)(g) → Ru(s) + 19/2 C(s) + 9/2 CH4(g)", "electronic energy, and free energy at 200, 300 and 400 °C with each gas at 1 bar, in eV": {"rev-vdW-DF2": [-5.49, -7.85, -8.28, -8.7], "r²SCAN+rVV10": [-5.65, -8.01, -8.45, -8.86], "optB88-vdW": [-5.65, -8.01, -8.45, -8.86], "RPBE": [-4.7, -7.06, -7.49, -7.91]}}, "O2": {"reaction": "Ru(s) + O2(g) → RuO2(s)", "electronic energy, and free energy at 200, 300 and 400 °C with each gas at 1 bar, in eV": {"rev-vdW-DF2": [-3.52, -2.56, -2.37, -2.18], "r²SCAN+rVV10": [-3.73, -2.77, -2.58, -2.4], "optB88-vdW": [-3.79, -2.83, -2.64, -2.45], "RPBE": [-2.5, -1.54, -1.35, -1.16]}}}, "decomposition_in_the_gas": {"method": "Single points in Gaussian bases in our DFT code, on PBE0-D3(BJ) structures, for the single steps that a search with the learned potential OrbMol-v2 found likeliest. Saddles have transition-state theory's rates, and bonds that break without one a ceiling, from rejoining at every collision. The rates are for 10 Pa of the vapour in 100 Pa of N2, and are forward ones alone, so less is lost where the products rejoin. Surfaces, chains and routes of several steps aren't counted, and can be far faster. Against 5 measured rates of silanes' and aluminium alkyls' eliminations at high pressure, the rates were off by a mean factor of 18.1 in ωB97M-V, 19.8 in PBE0-D3(BJ) and 86.0 in r²SCAN-D4. As free-energy barriers, in ωB97M-V, 8 differences between them of over 0.2 eV (0.68 on average) were 29% off, and 100% had the right sign. So ωB97M-V missed our pass mark (tenfold, with differences under 50% off and 85% right in sign). No transition metal's rate was checked, nor the slowing at low pressure. These rates aren't in the simulation.", "Ru(PhEt)(chd)": {"fastest_at_400_°C": "Ru(PhEt)(chd) → Ru(chd) + PhEt", "doubts": ["A cyclic diene can pass its hydrogens to the metal and on to another ligand, or lose them as H2, in several steps, which the total lacks.", "Some of these results are doubtful; see the notes after them."], "log10 of a ceiling on the calculated channels' forward rate per second at 200, 300 and 400 °C": {"ωB97M-V": [-13.6, -7.7, -3.6], "PBE0-D3(BJ)": [-13.3, -7.5, -3.4], "r²SCAN-D4": [-14.1, -8.2, -4.0], "ωB97M(2)": [-19.7, -12.7, -7.9], "CCSD(T)": [-17.2, -10.7, -6.1]}, "notes_on_the_results": {"doubts": ["ωB97M-V's energy of Ru(PhEt)(chd) → Ru(chd) + PhEt is 33 kJ/mol below CCSD(T)'s 346 (both electronic), so the main value is unsure.", "The energy of Ru(PhEt)(chd) → Ru(chd) + PhEt by ωB97M(2) lies 50 kJ/mol outside the other functionals' 311 to 319 (all electronic). Either side may be wrong."]}}, "O2": {"fastest_at_400_°C": "O2 → 2 O", "log10 of a ceiling on the calculated channels' forward rate per second at 200, 300 and 400 °C": {"ωB97M-V": [-48.3, -38.7, -32.0], "PBE0-D3(BJ)": [-49.1, -39.4, -32.5], "r²SCAN-D4": [-51.4, -41.2, -34.1], "ωB97M(2)": [-47.9, -38.4, -31.7], "CCSD(T)": [-45.8, -36.6, -30.2]}}}}, "simulated_growth": {"about": "Simulated every 25 °C. Growth is the metal's atoms a nm² in the last cycle, and counts from 0.15. It's unlimited, as in chemical vapour deposition, if it's over 30 or if a dose of the precursor by itself still deposits over a quarter as much after 200 to 1,900 s of it, on the shared steps, which lack any traps or routes that this cycle's add. That deposit may then still be changing, by tenfold or more. What one reactant deposits otherwise is named at about that share, and etching is a net loss of the metal. Such rates assume an endless supply of gas. Self-limited growth needn't be saturated, since the cycle may clear the residues that stop a reactant by itself. A window is where growth is self-limited, the metal's share of the deposit is within 9 at.% of the film's, the precursor doesn't go on depositing with its residues, and no foreign solid is named. One is named only if it's favoured at the end of every dose (in unlimited growth, of the precursor's), among the elements and the incomplete set of compounds, nearly all binary, that were calculated. The face also has to hold over one atom a nm² of each of its foreign elements, even if only in whole ligands, so a solid may be favoured within a window too. Of several, the one that gains most for each of its atoms is named, though another may be more stable. Wherever growth passed those tests as self-limited, up to five cycles were also run with the precursor's dose 100 times as long, and likewise with that of any co-reactant with Al or Zn. The precursor's part of a deposit is its metal, and that co-reactant's is all the rest. Unless that part was then under 4.5 atoms a nm², or under 7.5 times the usual growth, whole runs followed with the dose 10 and 100 times as long, and one that swings gives its mean. A rise from one length to the next is steep if each usual dose's length adds over 0.15 atoms a nm², and over a quarter of the usual growth. Growth doesn't count as self-limited where that part passes 45 atoms a nm² (80 for the precursor on a metal, with a co-reactant of Si or B, or with one of Al or Zn where the precursor alone deposits under 0.15) with or after a steep rise, even if it then levels off. Where the hundredfold dose gave under 45, but over 13.5 and over 22.5 times the usual growth, a dose 1,000 times as long was run too, which counts only if its own rise is steep. All those runs start from the clean face, which a longer dose can poison sooner, so a rise can be missed. The amounts are given up to 400 °C, and not for the further runs. All four functionals put every checked deposition from a halide, a carbonyl or RuO4 too far uphill, by about half of its enthalpy's mean size, so a lack of growth, or etching, may be false even where they agree.", "doubt": "At 375 °C in optB88-vdW the deposit rises in step with the precursor's dose, though the precursor alone deposits almost nothing. That run has only the shared steps, and may crowd the precursor's own O, N or Si differently, so either result may be false. The precursor's carbon has no sink in the model's main runs, so any that stays shuts the face, and limits the growth by assumption. A lack of deposition by the precursor alone, or a window's upper end, is therefore no sign that it's stable. In the other limit, if its carbon can also become graphite with no barrier, which may be too easy, the precursor alone first goes on depositing at 350 °C in rev-vdW-DF2. Only bare C atoms and chains become graphite, so any other fragments can jam the face, and delay that by over 100 K. RuO3 leaves as fast as its vapour pressure in the model allows at 625 to 650 °C in r²SCAN+rVV10. That rate is an upper bound, and the pressure can be several powers of ten off, so any etching, onset or end of growth there is unsure. Growth counts as self-limited at 425 to 500 °C in optB88-vdW, but may not be saturated, since at up to 100 K less the deposit rises steeply with a longer dose. Up to 400 °C the film is etched as RuO4 in only some functionals (325 to 400 °C in RPBE), so that may be their error. Near or below the simulated amounts of O*, DFT's layers rebuild the face or react, so their saturation is unsure, and a real face may go on reacting. Whether rev-vdW-DF2 has a window rests on which adsorbates are assumed to crowd each other.", "rev-vdW-DF2": {"°C": [100, 150, 200, 250, 350, 400], "Ru in a cycle": [0, 0], "Ru from the precursor alone, with no sink for its carbon": [0, 0, 0, 0, 0, 0.019], "Ru from the precursor alone, if its residues can form solids, and its carbon graphite, with no barrier": [0, 0, 0.0091], "atoms a nm² in a cycle with longer doses of Ru(PhEt)(chd)": {"375 °C": {"times as long": [1, 10, 100], "Ru": [3.0, 9.3, 24]}}, "C left in broken ligands by its first dose": [17], "at_175_°C_where_the_cycles_give_no_growth": {"most_limiting_step": "Ru(PhEt)* → Ru(cyclo[C(CHCH3)CHCHCHCHCH])* + H*, in the dose and purge of Ru(PhEt)(chd). Its barrier on the bare face is 0.55 eV. Made ten times faster both ways, it raises the growth a few cycles later from 3.4e-06 to 3.2e-05, the most of 18 tried that pile up no residue. Over the last 20 of 200 more cycles the mean growth is 2.6e-05 with that haste, and 3.4e-06 without."}}, "r²SCAN+rVV10": {"outcomes": {"50 to 200 °C": "no growth of Ru, with solid RuO2 favoured", "225 to 650 °C": "self-limited growth"}, "°C": [100, 150, 200, 250, 350, 400], "Ru in a cycle": [0, 0, 0], "Ru from the precursor alone, with no sink for its carbon": [0.0054, 0, 0, 0, 0, 0, 0], "Ru from the precursor alone, if its residues can form solids, and its carbon graphite, with no barrier": [0.0054, 0, 0, 0, 0.013, 0.024], "at_200_°C_where_the_cycles_give_no_growth": {"most_limiting_step": "Ru(PhEt)* → Ru(cyclo[C(CHCH3)CHCHCHCHCH])* + H*, in the dose and purge of Ru(PhEt)(chd). Its barrier on the bare face is 0.56 eV. Made ten times faster both ways, it raises the growth a few cycles later from 9.9e-06 to 8.4e-05, the most of 29 tried that pile up no residue. Over the last 20 of 200 more cycles the mean growth is 6.6e-05 with that haste, and 9.9e-06 without."}}, "optB88-vdW": {"°C": [100, 150, 200, 250, 350, 400], "Ru in a cycle": [0, 0], "Ru from the precursor alone, with no sink for its carbon": [0.012, 0, 0, 0, 0, 0, 0.022], "Ru from the precursor alone, if its residues can form solids, and its carbon graphite, with no barrier": [0.012, 0, 0], "atoms a nm² in a cycle with longer doses of Ru(PhEt)(chd)": {"325 °C": {"times as long": [1, 10, 100], "Ru": [3.9, 9.4, 32]}, "350 °C": {"times as long": [1, 10, 100], "Ru": [12, 51]}, "375 °C": {"times as long": [1, 10, 100], "Ru": [13, 89]}, "400 °C": {"times as long": [1, 10, 100], "Ru": [55]}}, "earlier_cycles_that_did_grow_where_the_last_doesn't,_if_ten_or_more": {"175 °C": 18}, "C left in broken ligands by its first dose": [18], "at_175_°C_where_the_cycles_give_no_growth": {"most_limiting_step": "Ru(PhEt)* → Ru(cyclo[C(CHCH3)CHCHCHCHCH])* + H*, in the dose and purge of Ru(PhEt)(chd). Its barrier on the bare face is 0.64 eV. Made ten times faster both ways, it raises the growth a few cycles later from 3.6e-05 to 0.00028, the most of 15 tried that pile up no residue. Over the last 20 of 200 more cycles the mean growth is 0.00028 with that haste, and 3.6e-05 without."}}, "RPBE": {"outcomes": {"50 to 250 °C": "no growth of Ru, with solid RuO2 favoured", "300 to 650 °C": "etching"}, "°C": [100, 150, 200, 250, 350, 400], "Ru in a cycle": [0, 0, 0.0051], "Ru from the precursor alone, with no sink for its carbon": [0, 0.0083, 0, 0.0066, 0.0095, 0.014, 0.018], "Ru from the precursor alone, if its residues can form solids, and its carbon graphite, with no barrier": [0, 0.0083, 0, 0.0066, 0.0095, 0.014, 0.018], "at_275_°C_where_the_cycles_give_no_growth": {"left_on_each_nm2": {"O*": 9.4}}}}, "one_simulated_cycle": {"about": "Only the largest amounts are given.", "doses": [{"dose": "Ru(PhEt)(chd)", "gases_given_off_less_taken_up": {"H2(g)": 9.3, "H2O(g)": 2.4, "C6H6(g)": 1.8, "PhEt(g)": 0.98, "CO(g)": 0.29}, "left_after_its_purge": {"O*": 7.5, "CCHC(C)CHCCHC*": 1.4, "CCHCHCCHC*": 0.99, "CCHCHCC*": 0.19, "CCHCHC*": 0.14}}, {"dose": "O2", "gases_given_off_less_taken_up": {"O2(g)": -25, "H2O(g)": 4.1, "H2(g)": 0.044}, "left_after_its_purge": {"O*": 13}}]}, "simulated_window_up_to_400_°C": {"rev-vdW-DF2": "200 to 400 °C", "r²SCAN+rVV10": "225 to 400 °C", "optB88-vdW": "200 to 350 °C", "RPBE": "none", "agreement": "The functionals disagree on whether there is one.", "rev-vdW-DF2, if every adsorbate crowds every other": "none", "what the precursor's own deposition leaves of each window if its carbon can also become graphite with no barrier": {"rev-vdW-DF2": "200 to 350 °C", "r²SCAN+rVV10": "225 to 400 °C", "optB88-vdW": "200 to 350 °C"}, "caveat": "Within rev-vdW-DF2's window, a long dose of the precursor by itself favours solid C. It might go on decomposing on that solid, which the model can't show, so a real window may end far lower.", "solids_within_a_cycle": "The model keeps such atoms on top, for another dose to remove, so a real film may be less pure, or that solid."}}